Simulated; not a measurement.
{"film": "amorphous In–Zn oxide (In:Zn = 2:1)", "defect": "one H in an oxygen vacancy", "series": "Single H atoms in oxygen vacancies in amorphous In–Zn oxide (In:Zn = 2:1), from site to site", "method": "Plane-wave PAW DFT in our DFT code, at the one k-point (¼, ¼, ¼) and at the film's own fixed lattice. r²SCAN found the structures, with the middle of a smooth cutoff at 330 eV in the searches and then at 540 eV. HSE06, DD-PBE0 and HISS are single points at those structures, at 510 eV. DD-PBE0 has 1/ε∞ = 0.246 of exact exchange, by the film's calculated ε∞, and HISS is a double range-separated hybrid. An even number of electrons was relaxed without spin, and then tested for a lower magnetic state in r²SCAN, but in the hybrids only at saddles with a narrow gap. \"HSE06, relaxed\" is no single point, but has each structure converged again in HSE06. At each charge DFT relaxed starting structures about the site, and for a full shell that stayed there a learned potential proposed more. The lowest form at the site was taken, which needn't be the lowest in the cell. Where hops were searched, it then settled, step by step, into any lower minimum that it reaches with its electrons kept, either over less than 0.2 eV or, if that minimum is no hop away, by a way no higher than its lowest hop. Values are for the settled form unless they say otherwise. Only forms with the H on metal were searched, and a hydroxyl beside trapped electrons may lie lower. Further electrons count as the defect's if a metal within 4.2 Å of the H has a good share of them, so their trap may be a new bond beside it. Some starts at −1 moved metals or an O by 1 to 3 Å to make room for one, and how fast such a form arises is unknown. The learned potential followed up only the first round of those starts, and only where that gave a new or lower form. A formation energy has the Fermi level at the conduction edge, counts O from ½O₂ and H from ½H₂ at rest, and has Kumagai and Oba's correction for a charge's images. A level (q/q′) is the Fermi level at which those charges tie. Levels are counted from the same method's conduction edge in the perfect cell, with its atoms at rest, so a negative one is in the gap and a positive one in the band. That edge is at Γ, from a 2×2×2 mesh. Electrons that spread over more than a quarter of the atoms are the band's, and give no value. Atoms' shares and charges, lengths and harmonic wavenumbers are r²SCAN's. A free energy adds the ideal gas and three modes for each atom that comes or goes, and no other change in the film's vibrations or edges. To see whether the glass itself had relaxed, each full shell's form was undone, with any missing O put back in the best of up to 25 holes. A form one hop away wasn't, and may include such a gain. It's the end of one of the lowest few hops, and others may end lower. In, Ga and Zn count as bonded to O within 2.65, 2.35 and 2.5 Å, and to H within 2.45, 2.2 and 2.25. A bond to O is broken or made if it passes that by 0.15 Å on both sides. Coordinates are in Å from the O, the vacant site, the H or the middle of two H.", "film's_making": "The film is modelled by 8 cubic, periodic and stoichiometric cells of 168 atoms, with no surface and no hydrogen of their own. A learned potential cooled each from a melt, at 30 K/ps from 1,900 to 700 K, at no pressure. Most compositions were cooled more slowly, but those like this one then tend to crystallise. r²SCAN relaxed the cells to zero pressure, though a cube keeps a shear stress of about 1 GPa, and aged them: it put a vacancy (neutral, and +2) or a proton at each O, or a hydride beside each metal atom, relaxed, undid that and relaxed again, and kept any form that was over 0.04 eV lower with no O–O or metal–metal bond. A wider search can still find lower ones. A sputtered or ALD film isn't made so, and its structure may differ.", "known_errors": "At 34 sites r²SCAN's search was repeated with twice the effort and another seed. Of their 60 forms, 49 kept their energy within 0.05 eV. Seven came out lower, by up to 0.4 eV (about 30% of r²SCAN's gap), and four higher, by up to 0.75. Forms in five compositions were relaxed again in cells eight times as large, in r²SCAN at the lower cutoff and with no new search. Some bare vacancies then gave their electrons to the band, and fell by 0.4 to 1.5 eV (30% of r²SCAN's gap or more), so the small cell can hold forms that a film wouldn't. They were all three neutral ones whose filled level lay within 0.3 eV of the conduction edge, three of 13 from there to 0.7, and seven of nine at +1 within 0.6, but none of 13 deeper forms. With electrons kept at the defect, 39 levels moved by 0.05 eV (root mean square; 4% of that gap), and 81 formation energies by 0.06, but 20 others, in which more than five atoms move over 0.5 Å, by 0.18 (15%). At the same structures, 16 r²SCAN levels differed in VASP by 0.04 eV, and 40 formation energies by 0.07 (root mean squares; 3 and 5% of the gap). From each method's conduction edge, 29 levels lay on average 0.57 eV higher in r²SCAN than in the RPA with G₀W₀'s edge, and 0.40 higher in HSE06 (19 and 14% of G₀W₀'s gap). DD-PBE0's and HISS's differed from the RPA's by 2 and 5% of it (root mean squares), though their gaps are 17% wider. Those tests were made before starts that rearrange the film were added at −1. With about twice the starts, that form's energy then stayed within 0.05 eV at 11 of 16 sites, fell at two, by up to 0.7 eV (about half of r²SCAN's gap), and rose at three, by up to 0.5. In cells eight times as large, 20 forms with two electrons trapped beside one H were relaxed again too. Five of the nine whose filled level lay over r²SCAN's conduction edge or within 0.3 eV of it gave them to the band, but none of 11 deeper ones. With their electrons kept, their levels moved by 0.05 eV (root mean square; 3% of r²SCAN's gap). ", "lab_check": "We found no measured thermodynamic level or formation energy of this defect in an amorphous film, so those and their trends with composition are unchecked. In crystalline ZnO, r²SCAN makes H on an O site a shallow donor, as is observed. Five of hydrogen's harmonic wavenumbers in crystalline ZnO and In₂O₃ were 5.3% from measured ones in r²SCAN (root mean square, with the stretches' anharmonicity taken out), which just misses our bar of 5%. This defect's two were 8% low and 5% high. HSE06's gap of amorphous InGaZnO₄ is 21% under measured ones, and DD-PBE0's and HISS's are 8 to 9% over.", "cell": {"atoms": "In48 Zn24 O96", "side_Å": 13.08, "film's_density_g/cm³": 6.48}, "site": "cell 8, site 113 (In3Zn), an O that was chosen at random, apart from its cell's others", "that_O_in_the_perfect_film": {"its_metals_(and_how_many_O_each_has)": "Zn at 2.04 Å (4 O), In at 2.14 Å (6 O), In at 2.17 Å (6 O), In at 2.21 Å (6 O)", "Bader_charge_e": -1.29, "electron's_potential_energy_over_the_mean_at_O_eV": 0.23, "atoms_within_3.5_Å_xyz": "O 0.00 0.00 0.00; Zn -0.49 1.21 -1.58; In 1.69 -0.91 0.94; In -2.03 -0.19 0.74; In 0.48 1.85 1.11; O 0.98 0.40 2.59; O -2.38 0.72 -1.34; O 2.63 1.01 0.39; O -1.51 1.64 1.80; O 0.67 2.66 -0.86; O -2.35 -2.06 -0.39; O 0.06 -1.42 -2.82; O -1.73 -1.42 2.44"}, "cell's_gap_eV": {"r²SCAN": 0.83, "HSE06": 1.89, "DD-PBE0": 2.54, "HISS": 2.77, "HSE06, relaxed": 1.99}, "calculated_static_permittivity_in_the_correction": 14.2, "charges": [{"charge": "+1", "starting_structures": "25", "hydrogen_is": "H on metal", "hydrogen": [{"nearest_O_Å": 2.727, "its_metals": "In at 1.88 Å (5 O), In at 2.11 Å (5 O)", "Bader_charge_e": -0.47}], "from_the_chosen_site_Å": 0.49, "film's_change": {"furthest_move": "O by 0.87 Å", "move_over_0.5_Å": "1 O, 2 Zn and 1 In", "bonds_broken": "1 Zn–O", "bonds_made": "1 In–O and 2 Zn–O"}, "atoms_within_3.5_Å_xyz": "H 0.00 0.00 0.00; In 1.62 -0.51 0.82; In -2.03 0.28 0.52; O 0.93 0.92 2.39; In 0.65 2.51 0.97; O -1.36 2.11 1.37; O -2.37 -1.59 -0.56; O 2.52 1.44 0.22; O -1.81 -0.83 2.27; O -2.35 1.17 -1.53; O 0.02 -0.97 -2.95; O 0.85 -2.15 2.09; Zn -0.88 2.44 -1.75; O 2.72 -1.93 -0.16; In -1.17 -2.44 -2.06; O 0.68 3.19 -0.99", "H's_wavenumbers_cm⁻¹": [1342, 755, 635], "formation_energy_eV": {"r²SCAN": 2.39, "HSE06": 2.44, "DD-PBE0": 2.72, "HISS": 3.06, "HSE06, relaxed": 2.46}, "of_which_the_images'_correction_in_r²SCAN_eV": 0.08, "to_add_for_a_free_energy_eV": {"note": "Those two gases can't be in equilibrium together. In H₂, water sets a far lower potential for O, which wasn't calculated."}}, {"charge": "0", "starting_structures": "9, of which 7 gave electrons to the conduction band", "hydrogen_is": "H on metal", "hydrogen": [{"nearest_O_Å": 2.671, "its_metals": "In at 1.95 Å (4 O), In at 2.20 Å (4 O), In at 2.24 Å (5 O)", "Bader_charge_e": -0.48}], "trapped_electrons": {"of_the_highest_filled_level": "In with 3 O has 23% (and gains 0.42 e), In with 5 O has 7% (and gains 0.15 e)", "closest_of_those_metals": "In–In at 3.46 Å, against 3.51 in the perfect film"}, "from_the_chosen_site_Å": 0.64, "film's_change": {"furthest_move": "O by 2.71 Å", "move_over_0.5_Å": "3 O and 1 Zn", "bonds_broken": "3 In–O", "bonds_made": "3 In–O and 1 Zn–O"}, "trapped_electrons'_Kohn–Sham_level_eV": {"r²SCAN": -0.4, "HSE06": -0.93, "DD-PBE0": -1.56, "HISS": -1.53, "HSE06, relaxed": -0.88}, "formation_energy_eV": {"r²SCAN": 5.64, "HSE06": 5.56, "DD-PBE0": 5.57, "HISS": 6.07, "HSE06, relaxed": 5.55}}, {"charge": "−1", "starting_structures": "112, of which 77 gave electrons to the conduction band, 1 went to another place or bonding and 3 trapped their charge elsewhere in the film", "hydrogen_is": "H on metal", "hydrogen": [{"nearest_O_Å": 2.75, "its_metals": "In at 1.84 Å (4 O), In at 2.14 Å (5 O)", "Bader_charge_e": -0.47}], "trapped_electrons": {"of_the_highest_filled_level": "In with 3 O has 27% (and gains 0.94 e), Zn with 4 O has 8% (and gains 0.17 e)", "closest_of_those_metals": "In–Zn at 2.83 Å, against 2.93 in the perfect film"}, "from_the_chosen_site_Å": 0.61, "film's_change": {"furthest_move": "O by 1.67 Å", "move_over_0.5_Å": "4 O and 2 Zn", "bonds_broken": "5 In–O and 1 Zn–O", "bonds_made": "7 In–O and 1 Zn–O"}, "atoms_within_3.5_Å_xyz": "H 0.00 0.00 0.00; In 1.69 -0.28 0.66; In -2.01 0.46 0.58; O 0.99 1.14 2.30; O -2.29 -1.44 -0.54; In 0.39 2.69 0.90; O -2.18 1.37 -1.43; O 1.02 -1.76 2.15; O -1.81 -0.74 2.25; O 0.15 -0.86 -2.96; O 2.92 1.26 -0.17; O -1.56 2.27 1.67; Zn -0.69 2.65 -1.71; In -1.06 -2.30 -2.04; O 2.86 -1.83 -0.11; In -0.25 -0.20 3.41; O 0.06 -3.42 -0.65", "H's_wavenumbers_cm⁻¹": [1433, 679, 629], "trapped_electrons'_Kohn–Sham_level_eV": {"r²SCAN": 0.07, "HSE06": -0.45, "DD-PBE0": -1.06, "HISS": -0.91, "HSE06, relaxed": -0.55}, "formation_energy_eV": {"r²SCAN": 5.07, "HSE06": 4.86, "DD-PBE0": 4.57, "HISS": 5.03, "HSE06, relaxed": 4.81}, "of_which_the_images'_correction_in_r²SCAN_eV": 0.1, "to_add_for_a_free_energy_eV": {"note": "Those two gases can't be in equilibrium together. In H₂, water sets a far lower potential for O, which wasn't calculated."}}], "level_(+1/−1)_from_the_conduction_edge_eV": {"r²SCAN": 1.34, "HSE06": 1.21, "DD-PBE0": 0.92, "HISS": 0.98, "HSE06, relaxed": 1.18}, "stable_charge_at_the_conduction_edge,_before_any_hop": {"r²SCAN": "+1", "HSE06": "+1", "DD-PBE0": "+1", "HISS": "+1", "HSE06, relaxed": "+1"}, "those_methods_agree_on_it": true, "formation_energy_of_this_site's_vacancy_with_no_H,_before_any_settling_elsewhere,_by_charge_eV": {"+2": {"r²SCAN": 2.03, "HSE06": 2.27, "DD-PBE0": 2.85, "HISS": 3.42}, "0": {"r²SCAN": 3.4, "HSE06": 3.17, "DD-PBE0": 3.19, "HISS": 3.64, "HSE06, relaxed": 3.15}}, "energy_of_filling_it_from_H₂,_for_each_H,_with_electrons_at_the_conduction_edge_eV": {"from charge 0 to +1": {"r²SCAN": -1.0, "HSE06": -0.73, "DD-PBE0": -0.47, "HISS": -0.57, "HSE06, relaxed": -0.7}, "from charge +2 to +1": {"r²SCAN": 0.36, "HSE06": 0.17, "DD-PBE0": -0.13, "HISS": -0.35}}, "notes": ["At charge +1, the film doesn't go back once the defect is undone, but in r²SCAN stays 0.15 eV over where it began.", "At charge 0, in r²SCAN, the highest filled level lies over the conduction edge or within 0.6 eV of it, so in a larger cell the band may take its electrons.", "At charge 0, the form given is a separate and much higher structure, and not the lowest charge's form with one electron fewer, so no level is taken from it.", "At charge −1, in r²SCAN, the highest filled level lies over the conduction edge or within 0.3 eV of it, so in a larger cell the band may take its electrons.", "At charge −1, a start in which the vacancy or its H went to another place or bonding lay 0.2 eV lower in the search."], "note_on_the_runs": "A run of rough relaxations has up to four, with the time of all and the steps of the longest.", "run_times": ["rough r²SCAN relaxations of a search, in our DFT code, 56 runs (168 atoms): 63 to 2,356 s each on 4 vCPUs (AMD EPYC, AMD EPYC 9755, Intel Xeon).", "relaxations with a learned potential, and not DFT, 2 runs (168 atoms): 4 to 7 s each on one shared H100.", "rough r²SCAN relaxations of a search, in our DFT code, 8 runs (168 atoms): 82 to 667 s each on 8 vCPUs (AMD EPYC, Intel Xeon).", "r²SCAN relaxation and single point, in our DFT code, 6 runs (168 atoms): 210 to 618 s each on 8 vCPUs (AMD EPYC, AMD EPYC 9755, Intel Xeon).", "single points in HSE06, DD-PBE0, HISS, with the search for lower states, in our DFT code, 4 runs (168 atoms): 42 to 105 s each on one H100.", "HSE06 relaxation and single point, in our DFT code, 3 runs (168 atoms): 24 to 46 s each on one H100.", "HSE06 relaxation and single point, in our DFT code, 2 runs (168 atoms): 20 to 21 s each on one H200.", "r²SCAN force constants by finite differences, in our DFT code, 3 runs (168 atoms): 229 to 316 s each on 8 vCPUs (AMD EPYC, AMD EPYC 9755).", "the molecule O₂ in each method, in our DFT code (2 atoms): 246 s on 8 vCPUs (AMD EPYC).", "the molecule H₂ in each method, in our DFT code (2 atoms): 141 s on 8 vCPUs (AMD EPYC).", "single points in HSE06, DD-PBE0, HISS, with the search for lower states, in our DFT code (168 atoms): 52 s on one H200.", "single points in r²SCAN, HSE06, DD-PBE0, HISS, with the search for lower states, in our DFT code (168 atoms): 125 s on one H200.", "single points in HSE06, with the search for lower states, in our DFT code (168 atoms): 38 s on one H200."]}